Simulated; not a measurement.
{"formula": "Fe6CoIr", "space_group": "Cmmm", "property": "magnetocrystalline anisotropy and orbital moments", "method": {"name": "r²SCAN with spin–orbit coupling, in the projected form, by second variation, summed by tetrahedra, without the spins' canting", "program": "dft", "known_error": "On 20 ferromagnetic metals in our tests, given their measured structures and orders, it had the measured easy direction for 16 and the anisotropy constant within a factor of two for 10, but another order can reverse its sign. r²SCAN has no unique form for spins that can tilt. On 60 random magnets with small cells, in the DFT code but with smearing, older PAW data and coarser k-meshes, the spin–orbit part in its multicollinear form, which we trust less, differed from the projected form's by a median of 21%, and had the other sign for 6."}, "notes": ["The anisotropy field is 2K/M, the magnetic hardness is √(K/μ₀M²), and the bound on the energy product is for a coercivity as large as that field.", "With so heavy an element, second variation can be a third off a self-consistent result.", "The anisotropy is for 0 K, and includes the dipolar energy. We haven't tested the orbital moments against measurements.", "An element's sites are numbered as they come in the structure.", "The remaining notes are on the crystal's structure and ground state.", "r²SCAN puts the magnetic metals Cr, Fe and Co too low in energy beside many of their compounds, so one that has been made can seem unstable, most of all where that element is among its competing phases.", "The magnetic orders were compared without spin–orbit coupling, which is strong on Ir, and can change which is lowest.", "r²SCAN can give a metal moments that are too large, or that the real one lacks, and can choose the wrong order."], "values": {"anisotropy_constant_MJ_per_m3": 0.91, "anisotropy_energy_meV_per_magnetic_atom": 0.078, "easy_axis": "c", "hard_axis": "a", "direction_is_clear_of_the_k_point_error": true, "anisotropy_field_T": 0.99, "magnetic_hardness_parameter": 0.46, "bound_on_the_energy_product_kJ_per_m3": 1038, "spin_magnetisation_T": 2.31, "orbital_moments_μB": {"spins along c": {"Fe1": 0.088, "Fe2": 0.056, "Fe3": 0.055, "Co": 0.07, "Ir": 0.071}, "spins along b": {"Fe1": 0.056, "Fe2": 0.088, "Fe3": 0.054, "Co": 0.069, "Ir": 0.07}}}, "structure": {"cell": {"a": 5.774, "b": 8.211, "c": 4.094}, "sites": [["Fe", "4e", 0.25, 0.25, 0], ["Fe", "4h", 0.2388, 0, 0.5], ["Fe", "4j", 0, 0.2521, 0.5], ["Co", "2a", 0, 0, 0], ["Ir", "2b", 0.5, 0, 0]], "relaxed_in": "r²SCAN", "starting_structure": "a calculated one from the Alexandria database"}, "ground_state": {"method": "r²SCAN", "program": "dft", "energy_above_hull_meV_per_atom": 4, "magnetic_order": "ferromagnetic"}, "notes_on_the_results": {"notes": ["Spin–orbit coupling is added to the collinear state by second variation. In r²SCAN the spin moments within atomic spheres are Fe1 2.97, Fe2 2.98, Fe3 2.79, Co 1.96, Ir 0.76 μB. The magnetic atoms are taken to be those of Fe1, Fe2, Fe3 and Co.", "The easiest direction is c. Spins along b cost 0.078 meV per magnetic atom more, and along a, the hardest, 0.182. The barrier between the first two is K = 0.91 MJ/m³, to within about 0.07 from the k-points and how they are summed.", "In meV per magnetic atom, the energy along b less that along c is made of +0.079 from spin–orbit coupling in second variation with smearing, −0.001 from removing the smearing and +0.001 from the dipolar fields between the atoms (without a sample's shape). Half the change in each element's spin–orbit energy is Fe +0.003, Co +0.000, Ir +0.077. That splits what two elements cause together equally between them, and would add up to the first part if second order were exact.", "Orbital moments are means over a site's atoms, projected on orthogonalised (Löwdin) atomic orbitals, in second variation, and positive where parallel to the atom's spin.", "The dipolar part is summed over the spin density of the run without spin–orbit coupling. It leaves out each atom's field on itself, taking an atom to be all the points that lie nearest to it.", "In its projected form, r²SCAN sees the spin density only along the direction that is being tested, so a tilt of the spins away from that direction has no exchange field. Symmetry lets the spins cant when they lie along some of these directions. The projected form leaves out the energy of that canting, which can exceed the whole anisotropy, and reverse its sign.", "The finest k-mesh has 13,824 points. The directions' energies are summed on it by tetrahedra, which have no smearing but converge more slowly with the k-mesh. The density, the spin and orbital moments and the elements' shares have a Gaussian smearing of 0.1 eV. The PAW data and the cutoff, of 627 eV, are the defaults of the DFT code."]}, "run_times": {"this_property": ["r²SCAN single point (8 atoms, 512 k-points, spin-polarised): 45 s on 4 vCPUs (Intel Xeon).", "NumPy and SciPy, dipolar sum over the spin density: 5 s on 4 vCPUs (Intel Xeon).", "r²SCAN single point with force-theorem magnetic anisotropy, continued from the converged state, 2 runs (8 atoms, 512 k-points, spin-polarised): 9.4 min (4,096-point k-mesh for the non-self-consistent bands) and 29 min (13,824-point k-mesh for the non-self-consistent bands) on 4 vCPUs (Intel Xeon).", "Together these used 2.6 vCPU-hours."]}}